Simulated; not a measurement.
{"formula": "La2Ti2O7", "space_group": "C2/m", "property": "dielectric response", "method": {"name": "r²SCAN perturbation theory, at 0 K", "program": "dft", "known_error": "In our tests against measurements, in r²SCAN, electronic permittivities under 5, in transition metals' compounds, were typically 10% off (4 crystals), and static ones under 20 were 4% off (85, mostly measured at room temperature)."}, "notes": ["The indices and the reflectance, at normal incidence, hold well below the gap and above the vibrations, and the polarisability is by Clausius and Mossotti's relation. A single permittivity is a mean over directions, and the single index and the reflectance follow from the mean electronic permittivity. The principal indices are listed lowest first, and the birefringence is their spread.", "Tensors have x along a and y in the plane of a and b, and a Born tensor is that of the atom at its site's listed position, with a row for each direction of the field. An element's sites are numbered in the structure's order.", "The listed frequencies are harmonic, at Γ and transverse, with each degenerate set given once. Stability away from Γ wasn't calculated.", "The remaining notes are on the crystal's structure and ground state.", "In a wide-gap oxide of Ti, V, Nb, Ta, Mo or W, the gap in r²SCAN is typically 0 to 15% below the measured edge of absorption, by our tests."], "caution": "The crystal's structure or ground state is in some doubt; see the notes after the results.", "values": {"static_permittivity": 12.4, "electronic_permittivity": 3.86, "ionic_permittivity": 8.55, "refractive_index": 1.96, "principal_refractive_indices": [1.946, 1.955, 1.992], "birefringence": 0.046, "reflectance_below_the_gap": 0.106, "electronic_polarisability_Å3_per_formula_unit": 21.1, "static_permittivity_tensor": [[13.1, 0, -0.2], [0, 11.8, 0], [-0.2, 0, 12.3]], "electronic_permittivity_tensor": [[3.94, 0, 0.07], [0, 3.82, 0], [0.07, 0, 3.82]], "born_charges_e": [{"site": "La", "mean": 4.34, "tensor": [[4.56, 0, 0.22], [0, 4.41, 0], [0.21, 0, 4.06]]}, {"site": "Ti", "mean": 4.26, "tensor": [[4.56, 0, -0.04], [0, 3.95, 0], [-0.08, 0, 4.26]]}, {"site": "O1", "mean": -2.4, "tensor": [[-5.17, 0, 1.04], [0, -0.91, 0], [1.15, 0, -1.13]]}, {"site": "O2", "mean": -2.5, "tensor": [[-1.97, 0, -1.32], [0, -2.05, 0], [-1.22, 0, -3.49]]}, {"site": "O3", "mean": -2.45, "tensor": [[-2.28, -0.05, 0.31], [0.12, -2.93, 1.49], [0.26, 1.5, -2.13]]}], "infrared_active_frequencies_cm-1": [114, 120, 163, 168, 187, 240, 274, 287, 348, 371, 494, 626, 636, 643, 846], "permittivity_that_each_adds": [0.26, 0.67, 0.88, 0.0, 1.8, 1.17, 0.55, 0.24, 0.09, 0.7, 0.01, 0.58, 0.71, 0.81, 0.07], "other_optical_frequencies_cm-1": [77, 128, 130, 163, 216, 253, 268, 314, 325, 335, 354, 456, 675, 684, 793], "highest_polar_longitudinal_frequency_cm-1": 901}, "measured": ["Measured on La2Ti2O7 (perovskite layer, P21): static permittivity 60 (ceramic).", "Measured on La2Ti2O7 (perovskite layer, P21): static permittivity 46 (ceramic, 298 K, textured, free permittivity, approximate)."], "structure": {"cell": {"a": 7.484, "b": 9.592, "c": 5.157, "beta": 101.18}, "sites": [["La", "4g", 0, 0.3005, 0], ["Ti", "4i", 0.2292, 0, 0.418], ["O", "2c", 0, 0, 0.5], ["O", "4i", 0.3955, 0, 0.725], ["O", "8j", 0.2437, 0.1552, 0.2221]], "relaxed_in": "r²SCAN", "starting_structure": "a calculated one from the Alexandria database"}, "ground_state": {"method": "r²SCAN", "program": "dft", "energy_above_hull_meV_per_atom": 88, "magnetic_order": "none"}, "notes_on_the_results": {"notes": ["Of the 8.55 that the ions add to the mean permittivity, 1.80 comes from the vibration at 187 cm⁻¹ (kinetic energy 60% O and 31% La), 1.17 from that at 240 cm⁻¹ (60% O, 23% La and 17% Ti) and 0.88 from that at 163 cm⁻¹ (42% Ti, 39% La and 20% O). The lowest vibration that adds 0.1 or more is at 114 cm⁻¹ (86% O), and adds 0.26. The polar vibrations' mean frequency, weighted by what each adds and taken over inverse squares, is 210 cm⁻¹.", "The lowest optical vibration's kinetic energy is 93% La, and the highest one's 98% O.", "The structure's symmetry forbids piezoelectricity.", "The remaining notes are on the crystal's structure and ground state.", "The crystal lies 88 meV per atom above another structure of this formula, a measured one (COD 1001022) in space group P2_1."]}, "run_times": {"this_property": ["r²SCAN DFPT Γ-point phonons, permittivity and Born charges with their ground state (11 atoms, 48 k-points, further k-points of its own for the field's response): 21 s on 16 vCPUs (AMD EPYC)."]}}